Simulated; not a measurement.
{"step": "CH3O* → HCHO* + H*", "face": "tetragonal WSi₂(112)", "about": "Part of a network of reactions for the thermal atomic layer deposition of WSi2 on itself. The slab was cut from the crystal at rev-vdW-DF2's lattice (a = 3.226, c = 7.858 Å), and is 8.4 Å thick, with its lowest 57% of atoms held and Si outermost. In rev-vdW-DF2 it had the lowest surface energy of 19 endings of 9 low-index faces that aren't polar, each in its smallest cell, at chemical potentials midway between those of the film's equilibria with its two neighbouring solids. In rev-vdW-DF2's tests of this slab with Cl, CO and an adatom, a finer k-mesh than the energies' moved an energy of adsorption by up to 0.005 eV (0.3%), a wider cell (where the site was the same) by 0.04 eV (2.4%), and more held layers by 0.09 eV (5.5%), where the percentages are of those energies' mean size. Its outer atoms shift off their symmetric places, in patterns that lie within 0.02 eV a cell of one another. The film is taken to be this form of the crystal, though it may grow in another, or be amorphous.", "method": "Plane-wave PAW DFT in our DFT code. rev-vdW-DF2 made the structures and vibrations, from starts that learned potentials proposed, and r²SCAN+rVV10, optB88-vdW and RPBE are single points on those structures. optB88-vdW is close kin to rev-vdW-DF2, so their agreement shows little, and RPBE has no dispersion, so it binds large fragments too weakly. A star marks what is adsorbed. Each fragment is alone in its cell on a clean face, where a film that grows is crowded and rough. Energies are electronic, with no zero-point energy unless they say so. The slab is W24Si60, with its lowest 48 atoms held, in a cell of 1.24 nm² by 25 Å, with a dipole correction. Its k-mesh is 2×2 shifted for structures and 3×3 for energies, which are extrapolated from a Gaussian smearing of 0.2 eV. Each energy had a search for lower electronic states. rev-vdW-DF2's also tested for a magnet, and the other methods have spin only where it found one. Wavenumbers are with the slab held still, so by the reduced mass the stretch of a bond to one of its atoms is too low, by up to about half where that atom is much the lighter. Reactants and products are each at their lowest found, and apart, from runs that aren't among those timed here. Atoms count as bonded within 1.22 times the sum of their covalent radii plus 0.1 Å, and hollows of different stacking aren't told apart.", "search": "The learned potential PET-MAD began 18 scans and 40 guesses with the bonds half made, and refined the lowest, which it also tried at 24 other places. Another learned potential climbed from 32 copies of the lowest tops. DFT tried 3 of the lowest paths, and a lower one may exist. Moves between sites and conformers are taken to be faster than the step. One calculator jumped between all these structures, which is the likely cause of any warning on its trajectory's energy.", "known_errors": ["Against 15 barriers of small molecules on Ru, Rh, Ir and NiAl, derived from measurements (three are those of functionals that match molecular beams, one of them RPBE), the mean absolute error was 0.41 eV (46% of the mean size) in rev-vdW-DF2, 0.50 (55%) in r²SCAN+rVV10, 0.35 (39%) in optB88-vdW and 0.16 (18%) in RPBE. On average rev-vdW-DF2 put the 7 from the gas 0.56 eV (77%) too low, the 5 splittings on the surface 0.29 eV (31%) too low and the 3 recombinations 0.28 eV (22%) too high. In rev-vdW-DF2, 29 differences between them of over 0.2 eV (0.87 on average) were 58% off, and 86% had the right sign. So rev-vdW-DF2 missed our pass mark (0.2 eV and 25%, with differences under 50% off and 85% right in sign). RPBE met it. Trends between faces are barely tested. No measured case had a halogen, a precursor or a large ligand, or was on Mo or a silicide.", "A random 162 steps were searched again on PET-MAD alone, about three times as hard and from another seed. In rev-vdW-DF2 its top was over 0.1 eV lower (about 14% of a typical barrier) in 24, and that much higher in 11. Only 10 of the lower ones were converged saddles that lead to the products, and those were at most 0.5 eV lower.", "As a test of the program alone, VASP made r²SCAN+rVV10 single points on the same structures for 1099 steps of smaller fragments without spin. Its barriers differed from our DFT code's by a mean 0.004 eV (0.6% of their mean size), and by at most 0.03."], "outcome": "The top is a saddle that was converged on DFT's forces, with a negative curvature along its mode. DFT relaxations from its two sides gave the structures before and after it. Those could stop at 0.05 eV/Å, so either may be a shelf and no true minimum.", "top_above_the_reactants_eV": {"rev-vdW-DF2": 1.74, "r²SCAN+rVV10": 1.82, "optB88-vdW": 1.76, "RPBE": 1.86, "range": "0.12 eV, 7% of their mean size (0.08 eV without RPBE)"}, "reaction_energy_eV": {"rev-vdW-DF2": 0.28, "r²SCAN+rVV10": 0.24, "optB88-vdW": 0.28, "RPBE": 0.43, "range": "0.19 eV, 62% of their mean size (0.04 eV without RPBE)", "signs": "agree"}, "rates": {"about": "By transition-state theory, at kT/h over the highest in free energy of the top and the two sides, with no tunnelling, diffusion or count of equivalent paths. Where two fragments meet, a constant is per site, and is to be multiplied by both coverages. The adsorbate's atoms vibrate harmonically on a rigid slab, with imaginary modes and those under 50 cm⁻¹ raised to that, which understates the entropy of what is loosely bound.", "°C": [200, 300, 400], "forward": {"rev-vdW-DF2_zero_point_change_to_the_top_eV": -0.19, "rev-vdW-DF2_prefactor_over_the_top_at_300_°C_per_s": "1.3e+12", "log10_rate_constant_per_s": {"rev-vdW-DF2": [-4.5, -1.5, 0.6], "r²SCAN+rVV10": [-5.3, -2.2, 0.0], "optB88-vdW": [-4.7, -1.7, 0.4], "RPBE": [-5.7, -2.6, -0.3], "range": [1.2, 1.1, 0.9], "range_without_RPBE": [0.8, 0.7, 0.6]}}, "backward": {"rev-vdW-DF2_zero_point_change_to_the_top_eV": -0.09, "rev-vdW-DF2_prefactor_over_the_top_at_300_°C_per_s": "2.2e+13", "log10_rate_constant_per_s": {"rev-vdW-DF2": [-1.4, 1.3, 3.1], "r²SCAN+rVV10": [-2.7, 0.2, 2.2], "optB88-vdW": [-1.6, 1.1, 3.0], "RPBE": [-1.1, 1.5, 3.3], "range": [1.6, 1.3, 1.1], "range_without_RPBE": [1.3, 1.1, 0.9]}}}, "in_rev-vdW-DF2": {"apart": {"CH3O*": "O to 1 Si", "HCHO*": "C to 1 Si; O to 1 Si", "H*": "H to 1 Si"}, "along_the_path": {"before": {"eV_against_the_top_on_the_structures_mesh": -1.71, "parting_C1–H3_Å": 1.1, "bonded": "O to 1 Si"}, "top": {"eV_against_the_top_on_the_structures_mesh": 0.0, "parting_C1–H3_Å": 2.0, "bonded": "H to 1 Si; O to 1 Si"}, "after": {"eV_against_the_top_on_the_structures_mesh": -1.28, "parting_C1–H3_Å": 3.05, "bonded": "C to 1 Si; H to 1 Si; O to 1 Si"}}, "at_the_top": {"bonds_to_the_slab_Å": {"H3–Si(s)": [1.6], "O5–Si(s)": [1.81]}, "own_bonds_Å": {"C1–H2": 1.09, "C1–H4": 1.1, "C1–O5": 1.29}, "bader_charge_e": -0.96, "bader_charges_e": {"C1": 0.68, "H2": 0.08, "H3": -0.51, "H4": 0.08, "O5": -1.29}, "work_function_eV": {"clean": 4.63, "with_it": 4.2}, "moment_of_the_cell_μB": 0.25, "largest_move_of_a_slab_atom_Å": 0.39, "wavenumbers_cm-1": "580i 120 157 231 268 343 524 724 891 1174 1242 1446 1482 2954 3107", "structure_Å": "C1 0.00 0.00 2.22; H2 -0.41 0.07 3.23; H3 -1.61 0.99 1.58; H4 0.55 0.84 1.77; O5 0.12 -1.19 1.72; Si(s) -2.16 1.46 0.14; Si(s) 0.70 -1.51 0.04"}}, "run_times": ["a search for a fragment's poses with the learned potential PET-MAD (89 atoms): 262 s on 16 vCPUs (AMD EPYC).", "a search for a step's saddles with the learned potential PET-MAD (89 atoms): 1,240 s on 16 vCPUs (AMD EPYC).", "rev-vdW-DF2 search for a saddle and its ends in our DFT code, with the learned potential PET-MAD choosing the steps, 2 runs (89 atoms): 333 to 613 s each on 16 vCPUs (AMD EPYC).", "rev-vdW-DF2 relaxation of a slab in our DFT code (84 atoms): 26 s on 16 vCPUs (AMD EPYC).", "rev-vdW-DF2 single point on a slab in our DFT code, with a search for lower electronic states, 3 runs (84 to 89 atoms): 16 to 997 s each on 16 vCPUs (AMD EPYC).", "r²SCAN+rVV10 single point on a slab in our DFT code, with a search for lower electronic states, 2 runs (84 to 89 atoms): 82 to 396 s each on 16 vCPUs (AMD EPYC).", "optB88-vdW single point on a slab in our DFT code, with a search for lower electronic states, 2 runs (84 to 89 atoms): 29 to 330 s each on 16 vCPUs (AMD EPYC).", "RPBE single point on a slab in our DFT code, with a search for lower electronic states, 2 runs (84 to 89 atoms): 19 to 234 s each on 16 vCPUs (AMD EPYC).", "searches for saddles and their ends with a learned potential, and not DFT (89 atoms): 22 s on one shared H100.", "rev-vdW-DF2 force constants of an adsorbate by finite differences in our DFT code (89 atoms): 411 s on 16 vCPUs (AMD EPYC)."]}